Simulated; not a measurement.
{"formula": "Ru2CrSn", "space_group": "Fm-3m", "property": "effective masses", "method": {"name": "HSE06 without spin–orbit coupling or phonons, as the bare bands' conductivity masses, averaged over each edge's carriers at 300 K", "program": "dft"}, "notes": ["The magnetic cell is 4 times as large as the crystal's primitive cell. That folds the bands, so the next band can be the same one, brought from another wavevector.", "Holes at 300 K, from the DFT code's levels in HSE06, without spin–orbit coupling, which isn't set up here for magnets. The sums are on a k-mesh of 9,600 points, which is filled where there are carriers. HSE06's levels were found at 44 distinct points, and give a gap of 0.20 eV.", "Spin–orbit coupling on its heavy atoms can change the masses markedly.", "HSE06 can open a false gap in a magnetic chalcogenide, pnictide or intermetallic compound of V, Cr, Fe, Co or Ni that is really a metal, or make a real gap far too wide: in one of our tests three times the measured one.", "The remaining notes are on the crystal's structure and ground state.", "r²SCAN can give a metal moments that are too large, or that the real one lacks, and can choose the wrong order."], "caution": "Some of these results are doubtful; see the notes after them.", "structure": {"cell": {"a": 6.189}, "sites": [["Ru", "8c", 0.25, 0.25, 0.25], ["Cr", "4a", 0, 0, 0], ["Sn", "4b", 0.5, 0.5, 0.5]], "relaxed_in": "r²SCAN", "starting_structure": "a calculated one from the Materials Cloud three-dimensional crystals database, as copied in the data set Massive Atomic Diversity"}, "values": {"electron_mass_mₑ": 1.4, "electron_density_of_states_mass_mₑ": 2.5, "effective_density_of_conduction_states_at_300_K_per_cm3": 9.6e+19, "hole_mass_mₑ": 0.41, "hole_density_of_states_mass_mₑ": 0.4, "effective_density_of_valence_states_at_300_K_per_cm3": 6.4e+18}, "ground_state": {"method": "r²SCAN", "program": "dft", "energy_above_hull_meV_per_atom": 0, "magnetic_order": "antiferromagnetic"}, "notes_on_the_results": {"notes": ["Electrons at 300 K, from the DFT code's levels in HSE06, without spin–orbit coupling, which isn't set up here for magnets. The sums are on a k-mesh of 10,368 points, which is filled where there are carriers. HSE06's levels were found at 1,145 distinct points, and give a gap of 0.20 eV.", "Over all their valleys, the conductivity mass is 1.39 mₑ in all directions. The density-of-states mass is 2.45 mₑ, and so the complexity factor is 2.3, which is that mass over the conductivity mass's harmonic mean in all three directions, both unrounded, to the power 3/2. Somewhere among the calculated states within 0.1 eV of the edge and the valleys within 0.2 eV, the band meets the next of its spin.", "HSE06 can misplace one valley against another by 0.1 eV. The assured values, the least that are left with any one moved that far, though none beyond 0.2 eV is moved towards the edge, are 1.16 mₑ for the density-of-states mass and 1.9 for the complexity factor. With such a move either way, of the farther valleys too, or with none, the conductivity mass is estimated at 0.75 to 2.33 mₑ.", "In these bands the largest site moment is 2.85 μB, against r²SCAN's 2.57 μB. The masses are averaged over any magnetic domains, with the moments held in their order, which a real crystal may have lost at 300 K.", "The least direct gap is only 0.20 eV. Light masses often go nearly as that gap, and then share HSE06's error in it. Their mean at 300 K can be well above the mass at the edge itself.", "Over all their valleys, the conductivity mass is 0.41 mₑ in all directions. The density-of-states mass is 0.40 mₑ, and so the complexity factor is 1.0, which is that mass over the conductivity mass's harmonic mean in all three directions, both unrounded, to the power 3/2. Among the calculated states within 0.1 eV of the edge, the next band of its spin lies at least 0.20 eV lower at the same wavevector.", "The remaining notes are on the crystal's structure and ground state.", "Spin–orbit coupling takes the ground state's density of states at the Fermi level from 0.04 to 0.43 per eV per atom."], "on_the_method": {"known_error": "We have no test on magnets or on so narrow a gap, and in our tests on 15 crystals without moments and with gaps over 1 eV, HSE06's electron masses were typically 10% from the measured ones, while holes' are less sure."}}, "run_times": {"this_property": ["HSE06 single point with band energies, 161 runs (16 atoms, 75 k-points, spin-polarised): from 2.6 min (bands at 1 k-point) to 12 min (bands at 8 k-points) on 16 vCPUs (AMD EPYC), summing to 20 h.", "HSE06 single point (16 atoms, 75 k-points, spin-polarised): 1.8 min on 16 vCPUs (AMD EPYC).", "Together these used 326 vCPU-hours."]}}